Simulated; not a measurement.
{"formula": "C17H15IO2S", "space_group": "P-1", "property": "band gap", "method": {"name": "HSE06, without phonons or spin–orbit coupling, but for the values that name the coupling", "program": "dft", "known_error": ""}, "notes": ["HSE06's band edges were sought on its k-mesh, at points where the ground state's bands lie at or near their edges, and where its own levels pointed to a narrower gap. So a place that symmetry doesn't fix is usually taken from those bands, and is only rough.", "The change that spin–orbit coupling makes to the gap is from HSE06 made self-consistent with it.", "Coordinates of k are in the reciprocal axes of the conventional cell."], "structure": {"cell": {"a": 7.377, "b": 9.542, "c": 11.332, "alpha": 75.72, "beta": 82.77, "gamma": 72.08}, "sites": [["C", "2i", -0.0095, 0.4066, 0.3851], ["C", "2i", 0.0048, 0.3112, 0.1925], ["C", "2i", 0.0448, 0.2852, 0.3145], ["C", "2i", 0.0591, 0.1939, 0.1303], ["C", "2i", 0.1394, 0.1373, 0.3666], ["C", "2i", 0.1532, 0.0461, 0.1842], ["C", "2i", 0.193, 0.0179, 0.3067], ["C", "2i", 0.2825, 0.8874, 0.3969], ["C", "2i", 0.2811, 0.9352, 0.5023], ["C", "2i", 0.3037, 0.9442, 0.715], ["C", "2i", 0.3534, 0.8635, 0.6218], ["C", "2i", 0.3754, 0.8791, 0.829], ["C", "2i", 0.4315, 0.3368, 0.0195], ["C", "2i", 0.4357, 0.2895, 0.7192], ["C", "2i", 0.4564, 0.3491, 0.2367], ["C", "2i", 0.4763, 0.7161, 0.6478], ["C", "2i", 0.4951, 0.7313, 0.8559], ["H", "2i", -0.0213, 0.4904, 0.6683], ["H", "2i", 0.0675, 0.575, 0.8543], ["H", "2i", 0.162, 0.566, 0.5882], ["H", "2i", 0.067, 0.37, 0.4687], ["H", "2i", 0.1895, 0.9564, 0.1352], ["H", "2i", 0.2064, 0.0573, 0.6977], ["H", "2i", 0.3356, 0.9439, 0.8995], ["H", "2i", 0.3118, 0.4385, 0.0186], ["H", "2i", 0.3318, 0.2794, 0.6635], ["H", "2i", 0.3592, 0.4626, 0.2197], ["H", "2i", 0.3845, 0.2564, 0.9864], ["H", "2i", 0.3822, 0.3941, 0.7515], ["H", "2i", 0.4559, 0.6333, 0.0452], ["H", "2i", 0.4699, 0.1919, 0.7951], ["H", "2i", 0.477, 0.3475, 0.4232], ["O", "2i", 0.1941, 0.0876, 0.4841], ["O", "2i", 0.209, 0.6931, 0.2959], ["S", "2i", 0.351, 0.701, 0.3759], ["I", "2i", 0.0129, 0.7575, 0.0526]], "relaxed_in": "r²SCAN+rVV10", "starting_structure": "a measured one from the Crystallography Open Database"}, "values": {"band_gap_eV": 3.5, "gap_type": "indirect", "valence_top_at": "zone-boundary point k = (0.5, 0.5, 0.5)", "conduction_bottom_at": "zone-boundary point k = (0, 0.5, 0)", "least_direct_gap_eV": 3.6, "least_direct_gap_at": "near k = (0.37, 0.63, 0.37)", "band_gap_with_spin_orbit_eV": 3.48, "least_direct_gap_with_spin_orbit_eV": 3.59}, "ground_state": {"method": "r²SCAN+rVV10", "program": "dft", "energy_above_hull_meV_per_atom": 198, "band_gap_eV": 2.85, "band_gap_with_spin_orbit_eV": 2.83, "magnetic_order": "none"}, "notes_on_the_results": {"notes": ["The remaining notes are on the crystal's structure and ground state.", "Its volume ends 5% smaller than in the measured structure from which it began. The calculation leaves out thermal and zero-point expansion."]}, "run_times": {"this_property": ["HSE06 single point with band energies, 2 runs (72 atoms): 22 s (8 k-points, bands at 3 k-points) and 60 s (12 k-points, bands at 8 k-points) on 32 vCPUs.", "HSE06+SOC single point with band energies (72 atoms, 8 k-points, bands at 3 k-points): 2.0 min on 32 vCPUs (AMD EPYC).", "Together these used 1.8 vCPU-hours."]}}